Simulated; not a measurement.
{"series": "The residual resistivity of Mo3Si (A15) with Si on sites of Mo", "what_changes": "their number", "about": "These values are gathered from the members' own records, and the series may have further members that aren't given here. A pair of members is compared in the methods that have both. The methods disagree on it if two put it in opposite orders, each by more than any stated margin, and it's otherwise too close to tell if one is within that margin. Signs are counted likewise. A percentage is null where the mean size is within the margin. Agreement between methods doesn't show that they're right.", "quantities": [{"quantity": "the residual resistivity, in µΩ·cm", "methods_and_checks": ["The Kubo–Greenwood formula on plane-wave DFT in VASP, with our own extrapolation from an added scattering rate η to none, in three random supercells of about 200 sites, with their atoms at rest after relaxations by a learned potential and then PBEsol. The cells' scatter leaves a value unsure by several per cent or more, in all the methods alike, so close members' order is unsure. We didn't calculate whether a crystal would hold so much disorder. We compared about 680 of our results with about 3 defects for each 100 sites, in PBEsol, with the dilute limit by another method and program, which they needn't match exactly. In hosts with ample carriers, about 530 defects with no spin gave a median of 0.99 times that limit, with four fifths between 0.78 and 1.22 times, and all between 0.3 and 2.5. Another 70 weak scatterers, whose limit is under 5 µΩ·cm, gave 0.8 to 2.3 times, and 34 that were run with spin 0.2 to 1.9. In semimetals and other hosts with few carriers, 46 gave 0.1 to 3.3 times. That leaves out the cases that we call unresolved and ten whose guests lay in another place, and no larger amount was compared. The functionals share these errors, so their spread is no bound on them. This method narrowly passed its lab check on crystals. r²SCAN (or PBEsol, for three with moments) was off by a factor of 1.32 on average, where our limit for passing is 1.35, against the measured residual resistivities of 21 crystals with 2 to 26% of vacancies or solutes. It gave 0.6 to 1.3 times the measured value, but 3.5 times for one nitride whose perfect crystal is unstable. It put in the right order all ten pairs that differ only in amount, and whose measured values differ by over 20%. None had interstitials or exchanged atoms, and none was of NiAl, TiN, Ru, Mo, Rh or Ir."], "members": [{"member": "3.1 for each 100 of all its sites, which is 4% of its Mo sites", "r²SCAN": 43.5, "PBEsol": 44.8, "LDA": 45.1}, {"member": "6.2 for each 100 of all its sites, which is 8% of its Mo sites", "r²SCAN": 75.2, "PBEsol": 75.3, "LDA": 75.6}, {"member": "12.0 for each 100 of all its sites, which is 16% of its Mo sites", "r²SCAN": 120.0, "PBEsol": 118.0, "LDA": 117.0}], "agreement": {"margin": 2.0, "all methods": {"on_each_member's_sign": {"agree": 3, "disagree": 0}, "on_each_pair's_order": {"agree": 3, "disagree": 0}}, "PBEsol against r²SCAN": {"on_each_member's_sign": {"agree": 3, "disagree": 0}, "on_each_pair's_order": {"agree": 3, "disagree": 0}, "mean_difference": -0.2, "mean_absolute_difference_as_percent_of_the_mean_size": 1.4, "mean_absolute_difference_in_changes_between_members_as_percent_of_their_mean_size": 4.3}, "LDA against r²SCAN": {"on_each_member's_sign": {"agree": 3, "disagree": 0}, "on_each_pair's_order": {"agree": 3, "disagree": 0}, "mean_difference": -0.333, "mean_absolute_difference_as_percent_of_the_mean_size": 2.1, "mean_absolute_difference_in_changes_between_members_as_percent_of_their_mean_size": 6.0}}}]}